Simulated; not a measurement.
{"formula": "K2AgPaSe4", "space_group": "P2/m", "property": "relaxed structure and formation energy", "method": {"name": "r²SCAN+rVV10", "program": "dft", "known_error": "On compounds of Pa to Cm in our tests, with or without rVV10, it missed over 50 measured formation enthalpies by 0.07 to 0.08 eV per atom and 147 volumes by 2.2% on average. Its competing phases and elements may have used any of our builds. Put on one zero, their energies agreed within 0.13 meV per atom in nine of ten, but about one magnetic run in fifty ended in another state."}, "notes": ["A learned potential took the relaxation's first steps, and DFT finished it. No distortion of lower symmetry was looked for, except any that an order of spins or orbitals brings, so the crystal may be unstable against one.", "The values with spin–orbit coupling rest on a further run, with no atom moved. All the others leave it out. With Pa to Cm we haven't tested the coupling's effect on the formation energy against measurement, and it can differ much between functionals and between programs.", "The hull is built from a list of measured and predicted phases of these elements, in the same method. Most of those were relaxed by a learned potential and then loosely by DFT, which in a few left the potential's cell as it was.", "In our tests the cohesive energies of 22 transition metals missed by 0.4 eV per atom on average, and a compound carries its elements' errors in proportion.", "In our tests the cohesive energies of Th to Cm missed by up to 1 eV per atom.", "A label such as K1 counts that element's sites, in the structure's order.", "The formation energy is relative to bcc K, fcc Ag, tetragonal Pa and trigonal Se.", "Our list of phases has no other structure of this formula, so none was compared.", "Few compounds of Pa have been made, so a missing competing phase is likelier than usual.", "Protactinium has no stable isotope, so this crystal is radioactive.", "r²SCAN+rVV10 puts Cu's and Ag's filled d levels too high, so such a compound's gap is typically 0.6 to 1.1 eV too narrow, and can close.", "With spin–orbit coupling a gap in r²SCAN+rVV10 is usually too narrow, so it needn't be nearer the real one than the gap without."], "structure": {"cell": {"a": 6.939, "b": 4.27, "c": 7.936, "beta": 108.35}, "sites": [["K", "1a", 0, 0, 0], ["K", "1e", 0.5, 0.5, 0], ["Ag", "1f", 0, 0.5, 0.5], ["Pa", "1g", 0.5, 0, 0.5], ["Se", "2m", 0.2523, 0, 0.704], ["Se", "2n", 0.2746, 0.5, 0.2925]], "relaxed_in": "r²SCAN+rVV10", "before_relaxation": {"source": "a calculated one from the Alexandria database", "space_group": "P2/m", "cell": {"a": 7.092, "b": 4.315, "c": 8.033, "beta": 108.56}, "sites": [["K", "1a", 0, 0, 0], ["K", "1e", 0.5, 0.5, 0], ["Ag", "1f", 0, 0.5, 0.5], ["Pa", "1g", 0.5, 0, 0.5], ["Se", "2m", 0.2521, 0, 0.6991], ["Se", "2n", 0.2802, 0.5, 0.2941]]}}, "values": {"formation_energy_eV_per_atom": -1.281, "energy_above_hull_meV_per_atom": 40, "cohesive_energy_eV_per_atom": 4.12, "band_gap_eV": 0.72, "gap_is_direct": false, "least_direct_gap_eV": 0.78, "density_g_per_cm3": 5.45, "volume_Å3_per_atom": 27.9, "magnetic_order": "none", "formation_energy_with_spin_orbit_eV_per_atom": -1.288, "band_gap_with_spin_orbit_eV": 0.5, "least_direct_gap_with_spin_orbit_eV": 0.55, "dimensions_of_bonding": 3, "is_polar": false, "nearest_neighbours_Å": {"Pa–Se": 2.71, "Ag–Se": 2.88, "K–Se": 3.18}, "neighbours": {"K1": "6 Se (4 at 3.29 and 2 at 3.34 Å) [KSe₆ octahedron, angles 80 to 100°]", "K2": "6 Se (2 at 3.18 and 4 at 3.24 Å) [KSe₆ octahedron, angles 75 to 105°]", "Ag": "6 Se (2 at 2.88 and 4 at 2.91 Å) [AgSe₆ octahedron, angles 86 to 94°]", "Pa": "6 Se (2 at 2.71 and 4 at 2.85 Å) [PaSe₆ octahedron, angles 83 to 97°]", "Se1": "1 Pa at 2.71 Å, 2 Ag at 2.91 Å and 3 K (2 at 3.24 and 1 at 3.34 Å)", "Se2": "2 Pa at 2.85 Å, 1 Ag at 2.88 Å and 3 K (1 at 3.18 and 2 at 3.29 Å)"}, "lowest_mixture_of_other_formulas": [{"formula": "K3PaSe4", "space_group": "P2/c", "share_of_atoms": 0.625, "formation_energy_eV_per_atom": -1.612, "structure_is_by_analogy": true}, {"formula": "Ag2Se", "space_group": "P2_12_12_1", "share_of_atoms": 0.188, "formation_energy_eV_per_atom": -0.125, "structure_is_from": "the Materials Project"}, {"formula": "KPa2Se5", "space_group": "I4/mcm", "share_of_atoms": 0.125, "formation_energy_eV_per_atom": -1.639, "structure_is_from": "Alexandria"}, {"formula": "PaSe3", "space_group": "P2_1/m", "share_of_atoms": 0.062, "formation_energy_eV_per_atom": -1.356, "structure_is_by_analogy": true}], "energy_above_that_mixture_meV_per_atom": 40}, "notes_on_the_results": {"notes": ["Through its 6 Se, Ag shares edges with 2 Ag and 4 Pa. Through its 6 Se, Pa shares edges with 4 Ag and 2 Pa. That count leaves out K.", "No moments survive from a start with parallel spins.", "The band gap is indirect, from the zone-boundary point k = (0, 0, 0.5) to the zone-boundary point k = (0.5, 0.5, −0.5). The least direct gap lies at the zone-boundary point k = (0.5, 0.5, 0). Here k is in the reciprocal axes of the conventional cell.", "Spin–orbit coupling changes the gap by at most a third, and on average narrows the direct gaps by under a third of the least one, so the bands are taken not to be inverted by it."]}, "run_times": {"relaxation_and_ground_state": ["The learned potential PET-MAD, first guess at the structure, which DFT may not use (8 atoms): 17 s on 4 vCPUs (AMD EPYC).", "r²SCAN+rVV10 single point, 3 runs (8 atoms): from 18 s (54 k-points) to 30 s (180 k-points) on 4 vCPUs (Intel Xeon), summing to 71 s.", "r²SCAN+rVV10 single point (8 atoms, 256 k-points): 12 s on 16 vCPUs (Intel Xeon).", "r²SCAN+rVV10 relaxation (8 atoms, 96 k-points, 6 steps): 14 s on 16 vCPUs (Intel Xeon).", "r²SCAN+rVV10 single point with band energies (8 atoms, 100 k-points, bands at 169 k-points): 13 s on 16 vCPUs (Intel Xeon).", "r²SCAN+rVV10 single point with band energies (8 atoms, 100 k-points, bands at 35 k-points): 30 s on 4 vCPUs (Intel Xeon).", "r²SCAN+rVV10+SOC single point with band energies, 2 runs (8 atoms, 54 k-points): 18 s (bands at 12 k-points) and 19 s (with a search for the band edges over many further k-points) on 16 vCPUs (Intel Xeon).", "Together these used 28 vCPU-minutes."]}}